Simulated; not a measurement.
{"formula": "Pd5PtCu2", "space_group": "Pbam", "property": "relaxed structure and formation energy", "method": {"name": "r²SCAN", "program": "dft", "known_error": "On alloys and other crystals with few anions or none in our tests, it missed measured formation enthalpies by 0.05 eV per atom and volumes by 1.5% on average. Its competing phases and elements may have used any of our builds. Put on one zero, their energies agreed within 0.13 meV per atom in nine of ten, but about one magnetic run in fifty ended in another state."}, "notes": ["A learned potential took the relaxation's first steps, and DFT finished it. No distortion of lower symmetry was looked for, except any that an order of spins or orbitals brings, so the crystal may be unstable against one.", "The values with spin–orbit coupling rest on a further run, with no atom moved. All the others leave it out.", "The hull is built from a list of measured and predicted phases of these elements, in the same method. Most of those were relaxed by a learned potential and then loosely by DFT, which in a few left the potential's cell as it was.", "In our tests the cohesive energies of 22 transition metals missed by 0.4 eV per atom on average, and a compound carries its elements' errors in proportion.", "The states at the Fermi level are averaged over about 0.1 eV.", "A label such as Pd1 counts that element's sites, in the structure's order.", "The formation energy is relative to fcc Pd (ferromagnetic in r²SCAN, unlike the real metal; the moments lower that metal by about 10 meV per Pd atom), fcc Pt and fcc Cu.", "Our list of phases has no other structure of this formula, so none was compared."], "values": {"formation_energy_eV_per_atom": -0.079, "energy_above_hull_meV_per_atom": 2, "cohesive_energy_eV_per_atom": 4.33, "band_gap_eV": 0.0, "states_at_fermi_level_per_eV_per_atom": 1.01, "unenhanced_sommerfeld_coefficient_mJ_per_K2_per_mol_of_atoms": 2.39, "density_g_per_cm3": 12.52, "volume_Å3_per_atom": 14.17, "magnetic_order": "none", "formation_energy_with_spin_orbit_eV_per_atom": -0.078, "band_gap_with_spin_orbit_eV": 0.0, "states_at_fermi_level_with_spin_orbit_per_eV_per_atom": 1.02, "dimensions_of_bonding": 3, "is_polar": false, "nearest_neighbours_Å": {"Pd–Cu": 2.71, "Pd–Pt": 2.71}, "neighbours": {"Pd1": "4 Cu at 2.71 Å, 2 Pt at 2.71 Å and 6 Pd at 2.72 Å [cuboctahedron]", "Pd2": "1 Pt at 2.71 Å, 4 Cu (2 at 2.71 and 2 at 2.73 Å) and 7 Pd (2 at 2.71 and 5 at 2.72 Å) [cuboctahedron]", "Pd3": "4 Cu (2 at 2.71 and 2 at 2.72 Å), 2 Pt at 2.71 Å and 6 Pd at 2.72 Å [cuboctahedron]", "Pt": "8 Pd at 2.71 Å and 4 Cu at 2.72 Å [cuboctahedron]", "Cu": "10 Pd (6 at 2.71, 2 at 2.72 and 2 at 2.73 Å) and 2 Pt at 2.72 Å [cuboctahedron]"}, "shortest_distances_of_other_pairs_Å": {"Cu–Cu": 3.82, "Pt–Pt": 3.85}, "lowest_mixture_of_other_formulas": [{"formula": "Pd6PtCu", "space_group": "Fm-3m", "share_of_atoms": 0.5, "formation_energy_eV_per_atom": -0.051, "structure_is_from": "OQMD"}, {"formula": "PdCu", "space_group": "Pm-3m", "share_of_atoms": 0.25, "formation_energy_eV_per_atom": -0.124, "structure_is_from": "the Materials Project"}, {"formula": "Pd2PtCu", "space_group": "Cmmm", "share_of_atoms": 0.25, "formation_energy_eV_per_atom": -0.102, "structure_is_from": "Alexandria"}], "energy_above_that_mixture_meV_per_atom": 2}, "structure": {"cell": {"a": 5.429, "b": 10.849, "c": 3.848}, "sites": [["Pd", "2a", 0, 0, 0], ["Pd", "4g", 0.0048, 0.2503, 0], ["Pd", "4h", 0.2471, 0.6247, 0.5], ["Pt", "2c", 0, 0.5, 0], ["Cu", "4h", 0.2482, 0.8753, 0.5]], "relaxed_in": "r²SCAN", "before_relaxation": {"source": "a calculated one from the Alexandria database", "space_group": "Pbam", "cell": {"a": 5.529, "b": 11.044, "c": 3.847}, "sites": [["Pd", "2a", 0, 0, 0], ["Pd", "4g", 0.0039, 0.2505, 0], ["Pd", "4h", 0.2478, 0.6245, 0.5], ["Pt", "2c", 0, 0.5, 0], ["Cu", "4h", 0.2489, 0.8753, 0.5]]}}, "notes_on_the_results": {"notes": ["The relaxed crystal is itself among the listed phases, one from Alexandria.", "No lower state came from starting with parallel or opposed spins."]}, "run_times": {"relaxation_and_ground_state": ["The learned potential PET-MAD, first guess at the structure, which DFT may not use (16 atoms): 11 s on 4 vCPUs (AMD EPYC).", "r²SCAN single point, 2 runs (16 atoms): 20 s (140 k-points, light settings) and 36 s (48 k-points, spin-polarised) on 4 vCPUs (Intel Xeon).", "r²SCAN single point, 19 runs (16 atoms): from 8 s to 28 s (both of those: 140 k-points, spin-polarised, light settings) on 16 vCPUs, summing to 4.8 min.", "r²SCAN relaxation (16 atoms, 180 k-points, 4 steps): 8 s on 16 vCPUs (AMD EPYC).", "r²SCAN single point with band energies (16 atoms, 210 k-points, bands at 195 k-points): 22 s on 16 vCPUs (AMD EPYC).", "r²SCAN single point with density of states (16 atoms, 108 k-points, 864-point k-mesh for the density of states): 13 s on 16 vCPUs (AMD EPYC).", "r²SCAN+SOC single point with density of states (16 atoms, 108 k-points, 864-point k-mesh for the density of states): 66 s on 16 vCPUs (AMD EPYC).", "Together these used 1.8 vCPU-hours."]}}